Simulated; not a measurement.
{"formula": "C9H10AgNO3", "space_group": "P2_1", "property": "band gap under pressure", "method": {"name": "r²SCAN+rVV10, from cells of slightly less and more volume with the shape and atoms relaxed, at 0 K", "program": "dft", "known_error": "In our tests of r²SCAN on nine mostly stiff crystals without moments, the gap's dE/d ln V was on average 1.0 eV from the measured one and its dE/dP 7 meV per GPa, though a soft crystal's error per GPa can be many times that."}, "notes": ["Its molecules, chains or layers are only weakly bound to one another, so the modulus, and any slope per GPa, is rough.", "The remaining notes are on the crystal's structure and ground state.", "r²SCAN+rVV10 puts Cu's and Ag's filled d levels too high, so such a compound's gap is typically 0.6 to 1.1 eV too narrow, and can close."], "structure": {"cell": {"a": 7.269, "b": 7.122, "c": 8.883, "beta": 100.73}, "sites": [["Ag", "2a", 0.0484, 0.0006, 0.1224], ["C", "2a", 0.0482, 0.8106, 0.4047], ["C", "2a", 0.0808, 0.4837, 0.2415], ["C", "2a", 0.0921, 0.0711, 0.7686], ["C", "2a", 0.1122, 0.2359, 0.6883], ["C", "2a", 0.2219, 0.7235, 0.4176], ["C", "2a", 0.2392, 0.5596, 0.335], ["C", "2a", 0.3004, 0.3284, 0.7041], ["C", "2a", 0.3576, 0.4417, 0.8531], ["C", "2a", 0.4419, 0.0088, 0.1398], ["O", "2a", 0.3151, 0.8871, 0.0954], ["O", "2a", 0.41, 0.4791, 0.3503], ["O", "2a", 0.4108, 0.1722, 0.1786], ["N", "2a", 0.2272, 0.5984, 0.8589], ["H", "2a", 0.0367, 0.9379, 0.4696], ["H", "2a", 0.0948, 0.3544, 0.1793], ["H", "2a", 0.2146, 0.01, 0.8406], ["H", "2a", 0.2233, 0.6793, 0.7637], ["H", "2a", 0.2772, 0.6843, 0.95], ["H", "2a", 0.303, 0.4231, 0.6077], ["H", "2a", 0.3456, 0.7841, 0.4882], ["H", "2a", 0.3552, 0.3509, 0.952], ["H", "2a", 0.4077, 0.2218, 0.7016], ["H", "2a", 0.4047, 0.3649, 0.2876]], "relaxed_in": "r²SCAN+rVV10", "starting_structure": "a measured one from the Crystallography Open Database"}, "values": {"gap_slope_with_pressure_meV_per_GPa": -222, "gap_slope_with_log_volume_eV": 3.33, "least_direct_gap_slope_with_log_volume_eV": 2.53, "hydrostatic_bulk_modulus_GPa": 15.0}, "ground_state": {"method": "r²SCAN+rVV10", "program": "dft", "energy_above_hull_meV_per_atom": 184, "band_gap_eV": 3.41, "magnetic_order": "none"}, "notes_on_the_results": {"notes": ["With 2% less and more volume (steps of 0.02 in ln V), and the shape and atoms relaxed, the pressure changes by +0.31 and −0.29 GPa, which is a bulk modulus of 15.0 GPa. Each 1% of volume changes a by 0.11%, b by −0.18% and c by 1.09%, and the angles too.", "The r²SCAN+rVV10 gap changes by −65 meV when squeezed and by +68 meV when stretched, so dE/d ln V is 3.33 eV and dE/dP is −222.1 meV per GPa.", "The least direct gap changes by −49 meV when squeezed and by +52 meV when stretched, so its dE/d ln V is 2.53 eV and its dE/dP is −168.3 meV per GPa."]}, "run_times": {"this_property": ["r²SCAN+rVV10 relaxation in a fixed cell, 9 runs (48 atoms, 90 k-points): from 32 s (1 step) to 1.9 min (10 steps) on 16 vCPUs (AMD EPYC), summing to 12 min.", "r²SCAN+rVV10 single point with band energies, 3 runs (48 atoms, 24 k-points, bands at 34 k-points): 15 to 19 s each on 16 vCPUs (AMD EPYC), summing to 52 s.", "Together these used 3.5 vCPU-hours."]}}